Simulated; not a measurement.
{"formula": "RbAu2F7", "space_group": "C2/c", "property": "refractive index and optical absorption", "method": {"name": "r²SCAN by independent particles, moved to HSE06's gap, without excitons, local fields, phonons or spin–orbit coupling", "program": "dft", "known_error": "In our tests on 54 crystals with direct gaps over 1.2 eV, it missed the refractive index measured below the gap by 3% on average, while Abbe numbers were about a quarter too high, and absorption near the edge was often only half the measured."}, "notes": ["If p, d or f levels of Au form a band edge, spin–orbit coupling mixes them, which can brighten a weak or forbidden transition, though not one that parity forbids, and can shrink the spread between polarisations.", "If this gap lies between the filled and the empty d levels of Au, excitations within that shell can absorb light far below it.", "The onsets share the error of HSE06's gap. In our one test on a compound with trivalent Cu, Ag or Au, the mixed-valent AgO, HSE06's gap was a few tenths of an eV narrower than the measured one, though it often overstates other metals' gaps between d levels.", "Coordinates of k are in the reciprocal axes of the conventional cell.", "The remaining notes are on the crystal's structure and ground state.", "In our tests on compounds of Rh, Ir, Pd, Pt or Au with oxygen or a halogen, the gap in r²SCAN was typically 30 to 50% narrower than HSE06's, which may itself be too wide.", "With spin–orbit coupling a gap in r²SCAN is usually too narrow, so it needn't be nearer the real one than the gap without."], "caution": "Some of these results are doubtful; see the notes after them.", "structure": {"cell": {"a": 11.186, "b": 10.187, "c": 7.46, "beta": 124.69}, "sites": [["Rb", "4e", 0, 0.1895, 0.25], ["Au", "8f", 0.1876, 0.3962, 0.8476], ["F", "4e", 0, 0.693, 0.25], ["F", "8f", 0.1292, 0.0296, 0.055], ["F", "8f", 0.1389, 0.4522, 0.4475], ["F", "8f", 0.2375, 0.2432, 0.7499]], "relaxed_in": "r²SCAN", "starting_structure": "a guess, made by putting other elements into another crystal's structure, and relaxing or resizing it with learned potentials"}, "values": {"refractive_index_at_long_wavelengths": 1.64, "electronic_permittivity": 2.67, "refractive_index_at_589_nm": 1.66, "refractive_index_at_589_nm_by_polarisation": {"nearly perpendicular to the ab plane": 1.54, "along b": 1.69, "at 6° from a": 1.75}, "birefringence_at_long_wavelengths": 0.195, "birefringence_at_589_nm": 0.215, "abbe_number": 32, "onset_of_direct_absorption_at_1_per_μm_eV": 4.17, "onset_above_band_gap_eV": 0.23, "onset_of_direct_absorption_at_10_per_μm_eV": 4.73, "direct_absorption_at_589_nm_per_μm": 0, "efficiency_of_an_ideal_solar_cell_0.5_μm_thick_by_direct_absorption_percent": 0.0}, "ground_state": {"method": "r²SCAN", "program": "dft", "energy_above_hull_meV_per_atom": 2, "magnetic_order": "none"}, "notes_on_the_results": {"notes": ["Every transition is moved up by 1.61 eV, which makes the least direct gap 3.99 eV, as in HSE06. The band gap in HSE06 is 3.94 eV, and without phonons nothing is absorbed between the two.", "The transition across r²SCAN's least direct gap, at a point near k = (0.48, 0, −0.05), is forbidden or nearly so: its Kane energy 2|p|²/m is under 0.01 eV. No transition at that point up to 3.0 eV higher has a mean Kane energy of 1 eV.", "Some polarisation reaches 1 per μm at 4.07 eV, and at 4.33 eV all of them do, a spread of 0.26 eV. The first polarisation lies at 15° from c and the last along b, 90° apart.", "Up to 11 eV, the mean ε₂, smoothed by 0.1 eV, has 5 peaks, of which the lowest in energy and the most prominent are 0.74 at 5.1 eV, 1.2 at 5.9 eV, 2.0 at 7.1 eV and 7.6 at 7.6 eV.", "Spin–orbit coupling, which is left out, narrows the least direct gap by 0.11 eV, and may move the onsets by as much.", "In hindsight, the test on AgO probably shows no error of HSE06's."]}, "run_times": {"this_property": ["HSE06 single point with band energies (20 atoms, 3×3×3 k-mesh, bands at 9 k-points): 40 s on 16 vCPUs (Intel Xeon).", "r²SCAN single point with independent-particle optics (20 atoms, 48 k-points, 166 bands, k·p interpolation between the k-points): 2.0 min on 4 vCPUs (Intel Xeon).", "r²SCAN single point with independent-particle optics (20 atoms, 48 k-points, 1 k-point for the optics, 31 empty bands): 40 s on 4 vCPUs (Intel Xeon).", "Together these used 21 vCPU-minutes."]}}